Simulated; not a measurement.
{"formula": "Ba3Bi2TeO9", "space_group": "P-3c1", "property": "relaxed structure and ground state", "method": {"name": "PBEsol", "program": "dft", "in_general": "The crystal is relaxed with density functional theory in a plane-wave PAW code, using PBEsol, a GGA functional, with spin. DFT starts from a learned potential's guess (PET-MAD or PET-OMat) where that lies near the starting structure, and from the starting structure too where the guess goes far. A few collinear magnetic orders are tried wherever a moment survives, and the relaxation keeps the starting symmetry unless such an order lowers it. All this is at 0 K, for perfectly ordered crystals, without zero-point energy, spin–orbit coupling, a Hubbard U or long-range dispersion forces.", "caveats": ["Spin–orbit coupling, which is left out, may narrow this gap. In our tests on 266 insulators with bismuth, pooled over methods from PBE and r²SCAN to hybrids and G₀W₀, it took 0.45 eV off the gap in the median, and up to 1.7."]}, "values": {"volume_Å3_per_atom": 16.25, "density_g_per_cm3": 7.5, "formation_energy_eV_per_atom": -1.996, "band_gap_eV": 2.15, "least_direct_gap_eV": 2.2, "magnetic_order": "none"}, "structure": {"cell": {"a": 6.188, "c": 14.7}, "sites": [["Ba", "2a", 0, 0, 0.25], ["Ba", "4d", "1/3", "2/3", 0.0832], ["Bi", "4d", "1/3", "2/3", 0.3336], ["Te", "2b", 0, 0, 0], ["O", "6f", 0.4396, 0, 0.25], ["O", "12g", 0.0717, 0.2872, 0.9239]], "relaxed_in": "PBEsol", "starting_structure": "a measured one from the Crystallography Open Database", "before_relaxation": {"space_group": "P-3c1", "cell": {"a": 6.183, "c": 14.864}, "sites": [["Ba", "2a", 0, 0, 0.25], ["Ba", "4d", "1/3", "2/3", 0.081], ["Bi", "4d", "1/3", "2/3", 0.3314], ["Te", "2b", 0, 0, 0], ["O", "6f", 0.4543, 0, 0.25], ["O", "12g", 0.0866, 0.2882, 0.926]]}}, "measured": ["Measured at an unlisted temperature: a = 6.183 Å and c = 14.864 Å (Park and Woodward, International Journal of Inorganic Materials 2, 153, 2000; COD 1521722). The relaxed volume is 0.9% smaller. In the measured cell, the relaxed fractional coordinates put every atom within 0.10 Å of its measured place."], "notes_on_the_results": {"notes": ["Relaxed Ba₃Bi₂TeO₉: space group P-3c1, 30 atoms in the primitive cell, 16.25 Å³ per atom, 7.50 g/cm³", "Neighbours: Ba1 has 9 O (3 at 2.72 and 6 at 3.02 Å) [3 more O at 3.47 Å]. Ba2 has 9 O (3 at 2.66, 3 at 3.06 and 3 at 3.13 Å) [3 more O at 3.55 Å]. Bi has 6 O (3 at 2.20 and 3 at 2.47 Å). Te has 6 O at 1.95 Å [TeO₆ octahedron]. O1 has 2 Bi at 2.20 Å (160° apart) and 3 Ba (1 at 2.72 and 2 at 3.06 Å). O2 has 1 Te at 1.95 Å, 1 Bi at 2.47 Å and 3 Ba (1 at 2.66, 1 at 3.02 and 1 at 3.13 Å). The shortest Ba–Bi distance is 3.67 Å.", "Formation energy: −1.996 eV per atom, from bcc Ba (space group Im-3m), rhombohedral Bi (space group R-3m), trigonal Te (space group P3_121) and O₂ molecules.", "Magnetism: no moments survive from a start with parallel spins.", "Band gap (PBEsol): 2.15 eV, indirect, from a point near k = (0.01, 0.25, 0.11) to Γ. At their nearest, the two edges' k-points lie 0.30 Å⁻¹ apart. The least direct gap is 2.20 eV, at a point near k = (0, 0.31, 0.28). Spin–orbit coupling, which is left out, may narrow this gap. In our tests on 266 insulators with bismuth, pooled over methods from PBE and r²SCAN to hybrids and G₀W₀, it took 0.45 eV off the gap in the median, and up to 1.7. Here k is in the reciprocal axes of the conventional cell."]}, "run_times": {"this_calculation": ["PBEsol single point, 2 runs (30 atoms): 26 s (36 k-points, spin-polarised) and 26 s (72 k-points) on 4 vCPUs (Intel Xeon).", "PBEsol relaxation (30 atoms, 36 k-points, 7 steps): 7 s on 16 vCPUs (AMD EPYC).", "PBEsol single point with band energies, 3 runs (30 atoms, 36 k-points): from 9 s (bands at 34 k-points) to 19 s (bands at 65 k-points) on 16 vCPUs, summing to 39 s.", "Together these used 16 vCPU-minutes."]}}